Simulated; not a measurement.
{"formula": "In2(CN2)3", "space_group": "R-3c", "property": "point defect", "of": {"defect": "In vacancy"}, "method": {"name": "r²SCAN supercell at one k-point, searched from several starting structures in PBEsol, corrected for its size, and set against HSE06's band edges", "program": "VASP 6.6.1, with our DFT code for the band edges and the permittivity, and pydefect 0.10.1 for the correction", "known_error": "This sort of defect wasn't checked systematically, but donors' levels deeper than 0.1 eV were 0.4 eV from measured ones on average, and anion vacancies' 0.6 eV, and localised holes were up to 0.8 eV too deep; formation energies were 0.5 eV off for Schottky and Frenkel pairs, nearly all in halides, and a like calculation of neutral oxygen vacancies was 0.8 eV off."}, "notes": ["Charges from +3 to −3 were calculated, in a supercell of 66 atoms whose images lie 10.3 Å apart. There, at one mean-value k-point, away from Γ, VASP relaxed 52 defect structures with PBEsol, and then, with r²SCAN, the best at each charge that the defect held. A relaxation stops, often at its first step in the second functional, once it is predicted to gain under 4 meV more in the first or 8 meV in the second, and that gain is counted. One that runs out of steps may have up to 50 meV left. The size correction (after Kumagai and Oba) uses a static permittivity of 6.3 to 14.2 by axis.", "At a charge of −1 or above, the vacancy's holes can bond the anions around it in many ways. So further starting structures brought those anions together, or moved one towards the empty site. The most promising new structures, if any, were also relaxed in r²SCAN, and count where it finds them clearly lower. A still lower one isn't ruled out.", "The remaining notes are on the crystal's structure and ground state.", "The gap in r²SCAN is typically 20 to 30% too narrow, by our tests."], "caution": "Some of these results are doubtful; see the notes after them.", "structure": {"cell": {"a": 6.094, "c": 28.914}, "sites": [["In", "12c", 0, 0, 0.1638], ["C", "18e", 0.303, 0, 0.25], ["N", "36f", 0.0047, 0.3987, 0.9574]], "relaxed_in": "r²SCAN", "starting_structure": "a calculated one from the Alexandria database"}, "values": {"host_band_gap_eV": 3.37, "stable_charges": null, "transition_levels": [{"charges": "0/-2", "above_valence_band_eV": null, "below_conduction_band_eV": null}, {"charges": "-2/-3", "above_valence_band_eV": 2.32, "below_conduction_band_eV": 1.05, "kind": "hole localised at the defect"}], "formation_energy_with_fermi_level_at_valence_band_top_eV": {"+1": 5.69, "0": null, "-1": 7.77, "-2": 8.8, "-3": 11.12}, "formation_energy_with_fermi_level_in_mid_gap_eV": 5.43, "growth_for_these_energies": {"chemical_potentials_from_elements_at_0_K_eV": {"In": -0.18}, "in_equilibrium_with": ["elemental C", "solid InN from the Materials Project"]}, "unpaired_electrons": {"-2": 1, "-3": 0}, "capture_of_a_carrier": {"charge_before": -2, "captures": "electron", "zero_phonon_line_eV": 1.05, "relaxation_energy_eV": 0.9, "mean_phonon_energy_meV": 64, "huang_rhys_factor": 14.0, "classical_barrier_to_nonradiative_capture_eV": 0.01, "emission_peak_if_radiative_eV": null, "emission_width_at_300_K_eV": null}}, "ground_state": {"method": "r²SCAN", "program": "our DFT code", "energy_above_hull_meV_per_atom": 0, "magnetic_order": "none"}, "notes_on_the_results": {"notes": ["Aligned by the mean electrostatic potential, HSE06's valence-band top lies 0.48 eV below r²SCAN's, and its conduction-band bottom 0.25 eV above r²SCAN's, whose gap is 2.64 eV with the supercell's settings. Unless it is said below, a deep level stays put while those edges move, so its depth changes by that edge's shift.", "The level (0/−2) isn't settled: at a charge of 0, its hole might trap itself in so polar a crystal, and no distortion that would trap it was calculated. At the level (−2/−3) the hole is localised on and around one N (one with 1 C and 1 In neighbours). Its energy is taken from the orbital that it empties, in the distorted cell with that orbital filled, since r²SCAN would spread it out, and moves with the valence-band top from r²SCAN to HSE06.", "At a charge of −3, its 6 nearest N (at first 2.21 to 2.27 Å away) move about 0.25 Å outwards. At a charge of +1, one N atom nearby moves 2.6 Å, into the empty site, and then has 2 N at 1.31 Å. At a charge of −2 the defect has the localised hole. 46% of its orbital is on one N, with 42% on another N nearby. The first N's bond to C, of 1.20 Å, lengthens by 0.01 Å, and its bond to In, of 2.11 Å, lengthens by 0.14 Å. The N moves 0.24 Å relative to those neighbours.", "At a charge of −1 it or the atoms near it can rearrange, but the best such structure that was found misses being stable by 0.01 eV where it comes nearest: one N atom nearby moves 1.3 Å, and then has 1 C at 1.25 Å and 1 N at 1.44 Å, while one other N atom moves 0.7 Å.", "By these energies the crystal can't form from N₂ at 1000 K and 1 bar (−1.03 eV for N), so the growth that needs the least of that gas is taken, whether or not it is the best.", "At a charge of −2 the defect can capture an electron from the conduction-band bottom, which frees 1.05 eV. The atoms then move, by 2.9 amu^½ Å in mass-weighted distance, and give 0.90 eV to phonons, so the emission peaks at 0.15 eV. Of that relaxation, 0.37 eV is the correction for the cell's size, mostly for the ions' polarisation beyond it. The motion and its forces are only those within the cell. By the forces that set off that motion, the phonons' mean energy is 64 meV, and so the Huang–Rhys factor is 14. That makes the band 0.57 eV wide at half its height in the cold, and 0.61 eV at 300 K. The two states' parabolas cross 0.01 eV up, which is the classical barrier to capture without light. Any error in HSE06's gap passes into these energies. Stiff modes rule the phonons' mean energy, so the Huang–Rhys factor is a lower bound. By these energies so much of what the capture frees goes to phonons that it would hardly give light, so its peak and width are only for information. In our tests in GaN, this method's emission peaks were 0.15 to 0.9 eV too low.", "These further numbers aren't settled. A state at a charge of 0 isn't counted, since this method can't put a further, loosely held hole on the same footing as the trapped first one. If it is counted, then by r²SCAN's own states, at +3, +2, +1, 0, −1, −2 and −3, without the trapped one, (+1/0) lies 1.01 eV above the valence-band top, and (0/−1) lies 1.06 eV above the valence-band top.", "By this method a hole also traps itself in the perfect crystal, by 0.27 eV, so no more than the rest of its depth binds it to the defect. Whether a charge more positive than 0 is stable isn't known, since that turns on an energy that this method can't give.", "These numbers aren't settled, and are only for information. The charges that came out stable are +1, −2 and −3. With the Fermi level at the valence-band top, the formation energy came out at 7.52 eV or less at a charge of 0. A bound isn't a run's energy, but that of the next charge with a weakly bound carrier added. Counted from the valence-band top, the runs put the level (+1/−2) at 1.03 eV.", "The size correction reaches 2.8 eV, so the energy at a charge of −3 is less sure. Only the nearest neighbours are listed, so longer bonds may be left out. HSE06 often makes so wide a gap too narrow, by a few tenths of an eV or, in the widest, by over 2 eV, so levels may lie further from one edge or both than is given, and one just inside the true gap may be missed. The edges' error also passes into the formation energies of charged states, and of those with a shallow or localised carrier."]}, "run_times": {"this_property": ["Our DFT code, r²SCAN single point (22 atoms, 32 k-points): 6 s on 4 vCPUs (Intel Xeon Platinum 8375C).", "Our DFT code, HSE06 single point with band energies (22 atoms, 32 k-points, bands at 1 k-point): 28 s on 16 vCPUs (AMD EPYC).", "Our DFT code, r²SCAN single point with band energies (22 atoms, 64 k-points, bands at 4 k-points): 2 s on one H100 GPU.", "Our DFT code, r²SCAN DFPT Γ-point phonons, permittivity and Born charges with their ground state (22 atoms, 49 k-points, further k-points of its own for the field's response): 2.1 min on 4 vCPUs (AMD EPYC).", "pydefect, finite-size charge corrections, 65 runs: 2 to 4 s each on 4 vCPUs, summing to 2.6 min.", "Its runs, timed or not, include those on the perfect crystal, and any on an element, but not those behind its hull of competing phases."]}}